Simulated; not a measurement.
{"formula": "WFeRh2", "space_group": "I4/mmm", "property": "orbital make-up of the electronic states", "method": {"name": "r²SCAN, with Löwdin's projections of the states", "program": "our DFT code", "known_error": "In our tests on 61 crystals, our DFT code and VASP agreed within 0.05 eV on a centre and 1 point on a share nine times in ten, but another choice of orbitals often changes a share by 10 to 60% of itself, and typically moves a centre by 0.1 eV, or by 0.3 for an early metal's d and 0.7 for a metal's p."}, "notes": ["Our DFT code projects the states on free atoms' orbitals, made orthogonal by Löwdin's method, and our own script averages over energy, so counts and shares are approximate.", "A shell's centre is the mean energy of the middle 80% of its filled states, over all its element's atoms, and its marks are the means around their 10% and 90% points. Its count includes its share of the bonds, so a formally empty shell has one too.", "Energies are from the Fermi level, and states are counted down to −12 eV, or −17 for W 5d. A shell may have gaps between its marks, so its centre is a mean and needn't be a level. Weight in a distant band can pull a mark far out, and the centre too.", "Densities of states are of both spins, and are converged to about 5%, except beside narrow peaks and in dips. Those at the Fermi level are averaged over about 0.1 eV, so beside a steep edge they take in its tail.", "The rest of the states lies in shells that aren't named, such as most elements' outer s, or in no orbital, as between the atoms. Most metals' empty p shells aren't projected on, so their neighbours' counts and shares take in part of that weight.", "These states are calculated without spin–orbit coupling, which would split W 5d.", "The remaining notes are on the crystal's structure and ground state.", "r²SCAN puts the magnetic metals Cr, Fe and Co too low in energy beside many of their compounds, so one that has been made can seem unstable, most of all where that element is among its competing phases.", "r²SCAN can give a metal moments that are too large, or that the real one lacks, and can choose the wrong order."], "structure": {"cell": {"a": 3.849, "c": 7.444}, "sites": [["W", "2a", 0, 0, 0], ["Fe", "2b", 0, 0, 0.5], ["Rh", "4d", 0, 0.5, 0.25]], "relaxed_in": "r²SCAN", "starting_structure": "a calculated one from the Alexandria database"}, "values": {"filled_shells": {"W 5d": {"electrons_per_atom": 4.8, "centre_eV": -3.22, "lower_mark_eV": -5.6, "upper_mark_eV": -0.8}, "Fe 3d": {"electrons_per_atom": 6.6, "centre_eV": -3.02, "lower_mark_eV": -5.2, "upper_mark_eV": -0.7}, "Rh 4d": {"electrons_per_atom": 8.2, "centre_eV": -3.23, "lower_mark_eV": -5.4, "upper_mark_eV": -1.1}}, "states_at_the_fermi_level_per_eV_per_atom": 0.58, "mean_states_per_eV_per_atom_in_ranges_from_the_fermi_level": {"−1.5 to 0 eV": 0.99, "−0.3 to 0 eV": 0.65, "0 to 0.3 eV": 0.52, "0 to 1.5 eV": 0.8}, "shares_at_the_fermi_level_percent": {"Fe 3d": 32, "Rh 4d": 30, "W 5d": 24, "the rest": 14}, "states_at_the_fermi_level_per_eV_per_atom_of_its_element": {"W 5d": 0.56, "Fe 3d": 0.75, "Rh 4d": 0.34}}, "ground_state": {"method": "r²SCAN", "program": "our DFT code", "energy_above_hull_meV_per_atom": 55, "magnetic_order": "ferromagnetic"}, "notes_on_the_results": {"notes": ["Within 1.5 eV of the Fermi level the density of states, per eV and atom and averaged over about 0.1 eV, is highest (1.33) at the lower end of that range. Within 1.5 eV of the Fermi level it is lowest (0.45) at +0.55 eV."]}, "run_times": {"this_property": ["Our DFT code, r²SCAN single point with density of states (4 atoms, 10×10×10 k-mesh, 19×19×19 k-mesh for the density of states, spin-polarised): 23 s on 16 vCPUs (AMD EPYC)."]}}